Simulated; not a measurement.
{"formula": "KYVCl6", "space_group": "P-31c", "property": "magnetic ordering temperature, exchange couplings and magnons", "method": {"name": "r²SCAN+U+rVV10 (U = 1 eV on V) fit to collinear orders' energies, with a classical Monte Carlo", "program": "The DFT code and UppASD 6.0.2", "known_error": "On oxides and fluorides with a U it was mostly too low, and came within a quarter of the measured ordering temperature for 7 of 9 in our first test but only 1 of 11 in a second, where it gave 0.1 to 2 times the measured one, and it was far too high for a ferromagnetic iodide."}, "notes": ["These values belong to the calculated collinear order, which may well not be the real one, and another order would have others.", "The couplings are from the energies of collinear orders, with the relaxed crystal held. 9 runs were made, in cells of up to 36 atoms. The k-meshes have 8 to 32 points.", "The Curie–Weiss temperature is much rougher than an ordering temperature, and can have the wrong sign where couplings compete.", "A coupling's neighbours are the number of such pairs that an atom of its first site has, on average.", "With the same couplings, quantum spins S would have mean-field and Curie–Weiss temperatures (S + 1)/S times as large as these classical ones.", "With a U the couplings and magnons may still be too strong. Classical spins order too low, which can hide that in the temperature.", "The remaining notes are on the crystal's structure and ground state.", "In our tests on five chlorides and bromides, the gap in r²SCAN with a U was up to 1.5 eV too narrow.", "r²SCAN+U+rVV10 can choose the wrong magnetic order, or give one to a crystal that really has none."], "caution": "Some of these results are doubtful; see the notes after them.", "values": {"curie_temperature_K": 0.51, "mean_field_temperature_K": 1.0, "curie_weiss_temperature_K": 1.0, "model_keeps_the_order": true, "magnon_bandwidth_meV": 0.27, "mean_spins_with_what_they_induce_μB": {"V": 3.0}, "chief_couplings": [{"pair": "V–V", "distance_Å": 6.64, "neighbours": 6, "J_meV": 0.04}]}, "structure": {"cell": {"a": 6.637, "c": 13.403}, "sites": [["K", "2b", 0, 0, 0], ["Y", "2c", "1/3", "2/3", 0.25], ["V", "2d", "2/3", "1/3", 0.25], ["Cl", "12i", 0.0155, 0.3733, 0.6407]], "relaxed_in": "r²SCAN+U+rVV10 (U = 1 eV on V)", "starting_structure": "a calculated one from the Alexandria database"}, "ground_state": {"method": "r²SCAN+U+rVV10", "program": "dft", "energy_above_hull_meV_per_atom": 27, "magnetic_order": "ferromagnetic", "kind_of_order_is_decided_in_this_method": false}, "notes_on_the_results": {"notes": ["They are fitted to E = −Σ J e·e over pairs of unit vectors, so a positive J favours parallel spins. There are 2 couplings, out to 7.7 Å, which take in those of longer bonds. Of the couplings, 1 is too small to tell from none, and taken as none. The fit misses the energies by 0.00 meV per spin, where those energies span 0.18 meV per spin.", "All of one atom's couplings add up to: V +0.27 meV.", "In the model this order is stable against every small turn, so no spiral, canting or other order lies lower.", "In one direction its order has next to no stiffness, since its layers or chains are hardly coupled or since couplings cancel, and a lone layer or chain of such spins never quite orders. So the Monte Carlo's figure is only an estimate: the temperature at which the order spreads across the finite sample that was simulated, or across one of its layers. Whether and where the real crystal orders would depend on its anisotropy and on quantum fluctuations, which are left out.", "The magnons are from linear spin-wave theory without anisotropy, and some spins twist almost freely, at least in one direction, so no stiffness is given for the long waves.", "The remaining notes are on the crystal's structure and ground state.", "The magnetic order is undecided, since the lowest states are too close to rank with confidence."]}, "run_times": {"this_property": ["r²SCAN+U+rVV10 single point, 2 runs (18 atoms, 32 k-points, spin-polarised): 31 to 45 s each on 4 vCPUs (Intel Xeon).", "r²SCAN+U+rVV10 single point, 7 runs (36 atoms, spin-polarised): from 19 s to 39 s (both of those: 8 k-points) on 16 vCPUs (Intel Xeon), summing to 3.3 min.", "UppASD, classical Heisenberg Monte Carlo temperature scan with the model's ground state and spin waves (2 spins and 6 couplings per cell, supercells of some thousands of spins): 23 s on 16 vCPUs (Intel Xeon).", "Together these used 64 vCPU-minutes."]}}